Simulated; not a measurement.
{"material": "amorphous Hf₀.₈La₀.₂O₁.₉ on Si", "family": "amorphous insulators on silicon, germanium and other cubic channels", "design": {"channel": "Si", "host": "Hf", "guest": "La", "share": 0.2, "nitrogen": 0}, "what": "one cell of amorphous Hf₀.₈La₀.₂O₁.₉", "formula": "Hf24La6O57", "method": "Quenched from the melt with the learned potential PET-MAD, which also gave the vibrations, and relaxed with its cell in r²SCAN (our DFT code). The gap with vibrations is from one snapshot, so its difference from the gap at rest is noisy. A gap is at Γ. It passes over one filled level for every 20 anions, and up to as many empty ones that are spread over fewer than ten atoms. The optical permittivity is from r²SCAN in VASP.", "check_against_measurements": {"summary": "This method failed its check, against internal photoemission from one group on 12 channels and photoemission from seven groups on silicon. Between channels, a change in the insulator's conduction edge over the channel's valence edge was 0.68 eV off (root mean square), where 0.5 was allowed and predicting no change gives 0.70. A change of insulator was 0.69 eV off for electrons, against 0.64, and 0.87 for holes, against 0.92. Without silica, both were about twice as far off as predicting no change. Against internal photoemission, the conduction edges of insulators other than silica lay 0.5 eV too low on silicon, on average, and 0.5 eV too high on germanium. Barriers for holes were 0.7 eV too high on average, and Al₂O₃'s and HfO₂'s on silicon 0.9 to 2.3 eV too high. Nine of the alloy channels weren't compared, SiGe among them. The channel's gap, which the barrier for electrons subtracts, is unchecked, as are the density, the permittivity and the bonds.", "properties": {}}, "caveats": ["By our own rule, a cell is partly crystallised if its cations' strongest Bragg peak is over half a perfect crystal's. Glassy ones have 0.15 to 0.4 of it, and some lie between.", "The hybrid's gaps of these glasses can miss those of real films by about 2 eV either way. Silica's is 9.9 eV against a measured 8.9 (Afanas'ev and Stesmans, 2000)."], "quench_ps": 13.8, "partly_crystallised": false, "density_g_cm3": 8.0, "optical_permittivity_zz": 3.948, "gap_ev": {"r2scan": 4.492, "hse06": 5.533, "dielectric_dependent_pbe0": 6.312, "dielectric_dependent_pbe0_with_vibrations": 5.903}, "cations": {"Hf": {"anions_around": 6.0, "median_bond_angstrom": 2.078}, "La": {"anions_around": 7.167, "median_bond_angstrom": 2.542}}, "largest_force_left_ev_angstrom": 0.028, "structure_from_learned_potential": {"lattice_angstrom": [[10.781, 0.0, 0.0], [0.0, 10.781, 0.0], [0.0, 0.0, 10.781]], "sites_fractional": [["Hf", 0.5944, 0.2197, 0.2814], ["O", 0.0411, 0.1136, 0.75], ["Hf", 0.3492, 0.3497, 0.0581], ["Hf", 0.2416, 0.1416, 0.3187], ["O", 0.2493, 0.3217, 0.389], ["Hf", 0.3646, 0.1075, 0.8135], ["La", 0.1009, 0.9895, 0.5698], ["O", 0.2732, 0.759, 0.9124], ["O", 0.7591, 0.7325, 0.0552], ["Hf", 0.1327, 0.4192, 0.265], ["La", 0.8984, 0.1565, 0.1503], ["O", 0.5597, 0.7151, 0.8466], ["Hf", 0.9677, 0.6842, 0.4365], ["O", 0.4907, 0.9694, 0.8391], ["O", 0.0348, 0.1694, 0.9847], ["O", 0.5614, 0.3259, 0.4329], ["O", 0.4653, 0.1667, 0.6547], ["O", 0.9638, 0.3876, 0.8162], ["O", 0.79, 0.3225, 0.5705], ["Hf", 0.6383, 0.2737, 0.9854], ["O", 0.2301, 0.252, 0.1643], ["Hf", 0.2146, 0.5873, 0.0285], ["O", 0.7987, 0.5548, 0.7616], ["O", 0.9706, 0.3245, 0.2896], ["O", 0.2068, 0.3915, 0.9462], ["La", 0.8855, 0.5121, 0.9855], ["Hf", 0.1333, 0.7013, 0.7561], ["O", 0.6411, 0.4631, 0.9425], ["O", 0.8599, 0.8248, 0.4909], ["O", 0.6858, 0.1826, 0.8276], ["O", 0.317, 0.96, 0.6831], ["Hf", 0.773, 0.9709, 0.4277], ["O", 0.842, 0.9542, 0.2473], ["O", 0.1247, 0.7962, 0.448], ["La", 0.3447, 0.3495, 0.5675], ["Hf", 0.027, 0.9985, 0.8957], ["O", 0.4448, 0.2287, 0.9422], ["Hf", 0.4456, 0.003, 0.5399], ["O", 0.6058, 0.6106, 0.5894], ["O", 0.3688, 0.8641, 0.4199], ["O", 0.4595, 0.8821, 0.0752], ["O", 0.0672, 0.1138, 0.3663], ["O", 0.9332, 0.7006, 0.2575], ["O", 0.0691, 0.6182, 0.9034], ["O", 0.2924, 0.4903, 0.1871], ["Hf", 0.5205, 0.7131, 0.4512], ["Hf", 0.928, 0.4626, 0.647], ["O", 0.5325, 0.3466, 0.1509], ["La", 0.6493, 0.9213, 0.9625], ["O", 0.0333, 0.6137, 0.6257], ["O", 0.3022, 0.6731, 0.693], ["O", 0.8594, 0.9721, 0.9776], ["O", 0.6479, 0.1263, 0.1111], ["O", 0.7655, 0.1764, 0.3424], ["O", 0.6374, 0.0582, 0.5419], ["O", 0.4679, 0.0959, 0.3327], ["Hf", 0.9327, 0.2377, 0.4515], ["O", 0.623, 0.5773, 0.3473], ["O", 0.0596, 0.5049, 0.1139], ["Hf", 0.2577, 0.8869, 0.0524], ["O", 0.2819, 0.9843, 0.2144], ["O", 0.2566, 0.2486, 0.7415], ["O", 0.0664, 0.8872, 0.055], ["La", 0.5529, 0.5917, 0.1276], ["O", 0.4457, 0.7232, 0.2628], ["O", 0.0582, 0.8669, 0.7592], ["O", 0.121, 0.5673, 0.3742], ["O", 0.5752, 0.3934, 0.6732], ["Hf", 0.0991, 0.2704, 0.8433], ["Hf", 0.6209, 0.5518, 0.7777], ["O", 0.6127, 0.877, 0.3652], ["O", 0.0387, 0.3342, 0.5676], ["Hf", 0.901, 0.8252, 0.1332], ["Hf", 0.2564, 0.6995, 0.3506], ["Hf", 0.4606, 0.9146, 0.2564], ["O", 0.3967, 0.5301, 0.9912], ["Hf", 0.6715, 0.4707, 0.4891], ["O", 0.2863, 0.1023, 0.4958], ["O", 0.3713, 0.6024, 0.4586], ["O", 0.8034, 0.3215, 0.0571], ["O", 0.2306, 0.0257, 0.923], ["Hf", 0.4141, 0.8024, 0.764], ["O", 0.8511, 0.534, 0.4825], ["O", 0.8941, 0.0743, 0.5314], ["O", 0.2235, 0.7275, 0.1583], ["Hf", 0.6499, 0.2142, 0.6526], ["O", 0.5114, 0.834, 0.606]]}, "structure_after_r2scan": {"lattice_angstrom": [[10.758, -0.215, 0.087], [-0.215, 10.73, -0.099], [0.087, -0.099, 10.848]], "sites_fractional": [["Hf", 0.5964, 0.2208, 0.2817], ["O", 0.04, 0.109, 0.7529], ["Hf", 0.3497, 0.3479, 0.0576], ["Hf", 0.2353, 0.1397, 0.3193], ["O", 0.2454, 0.3213, 0.3874], ["Hf", 0.3619, 0.1073, 0.8114], ["La", 0.0887, 0.9866, 0.5707], ["O", 0.276, 0.7598, 0.9112], ["O", 0.7548, 0.7269, 0.0587], ["Hf", 0.1342, 0.4179, 0.2615], ["La", 0.8943, 0.1586, 0.1484], ["O", 0.5634, 0.7219, 0.8409], ["Hf", 0.9683, 0.6864, 0.432], ["O", 0.4882, 0.9732, 0.8405], ["O", 0.0353, 0.1725, 0.9831], ["O", 0.5599, 0.3291, 0.4304], ["O", 0.4645, 0.1674, 0.6539], ["O", 0.9612, 0.389, 0.8144], ["O", 0.7892, 0.3257, 0.57], ["Hf", 0.6373, 0.2733, 0.9869], ["O", 0.2295, 0.2487, 0.1644], ["Hf", 0.2193, 0.5844, 0.0239], ["O", 0.7975, 0.5592, 0.76], ["O", 0.9705, 0.3226, 0.2904], ["O", 0.2098, 0.3886, 0.9465], ["La", 0.8859, 0.5145, 0.9864], ["Hf", 0.1361, 0.7025, 0.7571], ["O", 0.6443, 0.4615, 0.9415], ["O", 0.8687, 0.8328, 0.4886], ["O", 0.6862, 0.1834, 0.8283], ["O", 0.3154, 0.9574, 0.6825], ["Hf", 0.7729, 0.972, 0.4285], ["O", 0.8412, 0.9565, 0.2488], ["O", 0.1273, 0.7983, 0.4447], ["La", 0.3431, 0.3448, 0.5647], ["Hf", 0.0318, 0.9966, 0.8999], ["O", 0.444, 0.2292, 0.9408], ["Hf", 0.4424, 0.0033, 0.5382], ["O", 0.5981, 0.6119, 0.5932], ["O", 0.3699, 0.862, 0.4173], ["O", 0.4631, 0.8794, 0.076], ["O", 0.0606, 0.1114, 0.3647], ["O", 0.9316, 0.7021, 0.2556], ["O", 0.0746, 0.6111, 0.9002], ["O", 0.2959, 0.492, 0.1846], ["Hf", 0.5193, 0.7111, 0.4516], ["Hf", 0.9272, 0.4658, 0.6484], ["O", 0.5315, 0.3449, 0.1509], ["La", 0.6485, 0.9172, 0.9566], ["O", 0.0346, 0.6185, 0.6247], ["O", 0.3034, 0.67, 0.6925], ["O", 0.8619, 0.9676, 0.9835], ["O", 0.6468, 0.1257, 0.1111], ["O", 0.7636, 0.1757, 0.3449], ["O", 0.6369, 0.0571, 0.5454], ["O", 0.4751, 0.0928, 0.3388], ["Hf", 0.9314, 0.2404, 0.4529], ["O", 0.6252, 0.579, 0.3524], ["O", 0.0627, 0.5001, 0.1121], ["Hf", 0.2597, 0.8867, 0.0538], ["O", 0.2882, 0.9844, 0.2155], ["O", 0.2558, 0.2473, 0.7426], ["O", 0.067, 0.8844, 0.0574], ["La", 0.5569, 0.5893, 0.1333], ["O", 0.4476, 0.721, 0.2626], ["O", 0.057, 0.8645, 0.7626], ["O", 0.1154, 0.5677, 0.369], ["O", 0.5777, 0.3932, 0.6742], ["Hf", 0.0945, 0.2732, 0.84], ["Hf", 0.6198, 0.5526, 0.7812], ["O", 0.6147, 0.8749, 0.3649], ["O", 0.0395, 0.3384, 0.5699], ["Hf", 0.8977, 0.8267, 0.1351], ["Hf", 0.2575, 0.699, 0.3474], ["Hf", 0.465, 0.9137, 0.2562], ["O", 0.4028, 0.5305, 0.9893], ["Hf", 0.6703, 0.4749, 0.4937], ["O", 0.2827, 0.101, 0.4931], ["O", 0.3658, 0.6014, 0.4551], ["O", 0.8024, 0.3253, 0.0601], ["O", 0.2307, 0.0243, 0.9263], ["Hf", 0.4176, 0.8036, 0.7611], ["O", 0.8512, 0.5372, 0.4849], ["O", 0.8896, 0.0807, 0.5372], ["O", 0.2258, 0.7269, 0.1558], ["Hf", 0.6508, 0.2138, 0.6558], ["O", 0.5105, 0.8373, 0.6022]]}, "run_times": ["r²SCAN and HSE06 on the channel's crystal in our DFT code (8 atoms): 26 s on 16 vCPUs (Intel Xeon).", "melt, quench and vibrations of the glass with PET-MAD, 6 runs (87 atoms): 775 to 842 s each on 4 vCPUs (Intel Xeon).", "r²SCAN relaxation of the glass in our DFT code, 6 runs (87 atoms): 113 to 552 s each on 16 vCPUs (AMD EPYC, Intel Xeon).", "levels of the glass in our DFT code, once with HSE06 and twice with dielectric-dependent PBE0, 6 runs (87 atoms): 281 to 565 s each on 16 vCPUs (AMD EPYC).", "melt and quench of the insulator on the channel with PET-MAD, 10 runs (220 atoms): 549 to 1,159 s each on 16 vCPUs (AMD EPYC).", "r²SCAN relaxation of the stack in our DFT code, 10 runs (220 atoms): 213 to 543 s each on 16 vCPUs (AMD EPYC, Intel Xeon)."]}